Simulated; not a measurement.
{"property": "migration barrier, by several methods", "host": "BAs", "host_structure": "zinc-blende", "defect": "interstitial Mg", "charge": 2, "unpaired_electrons": 0, "definition": "The highest point of the lowest path that was found on which the guest can travel without end in at least one direction, counted from the defect's lowest form (a form is a relaxed local minimum), at a fixed charge and spin. As for diffusion in equilibrium, the path needn't pass through that form, though a guest that starts there has to get out of it first. The guest may take a host atom's site while that atom stays beside it (within 3.3 Å for the lowest form, unless the path has a lower one, and about 4.7 Å on the way, or 0.3 Å more in the larger cell). It leaves out the energy to form the defect, and any trapping at others. That path is r²SCAN's, for travel in all three dimensions. Only this charge was tried. It needn't be the stable one at a given Fermi level.", "in_every_method": "The structures are r²SCAN's, in fixed supercells on the host's r²SCAN lattice, and the other methods' values are at those. A method shares the doubts of those that it builds on. There is no zero-point, thermal or spin–orbit term, and the two functionals have no added dispersion term. The values are for supercells with no spin polarisation, and a state with opposite moments on two parts of the defect can be lower. A charged cell has a uniform background, and no correction, which would nearly cancel in a barrier.", "check_against_measurements": "Only the two functionals were set against measurements of anything like this defect. The search can miss a lower form or path, which no later method would mend, and a measured barrier can include trapping or be along a harder direction.", "methods": [{"method": "r²SCAN", "program": "dft", "how": "Plane-wave PAW DFT, on the host's r²SCAN lattice, with the supercell fixed and all atoms free. Forms were relaxed from many starts and joined by climbing-image elastic bands, in r²SCAN at 420 eV, in 64 sites with 2×2×2 k-points. The search then went on from its low forms and hops in 216 sites with one mean-value k-point. In all it took 38 relaxations and 11 bands in r²SCAN. r²SCAN's barrier is from single points on the deciding structures, at 520 eV with 2×2×2 k-points. Those runs were made earlier, and aren't among the times below.", "known_error": "It missed 10 loosely measured barriers of interstitials, most in nitrides, by 0.43 eV on average (at worst 1.15 too low).", "barrier_eV": 2.1}, {"method": "HSE06", "program": "dft", "how": "r²SCAN's value, plus the change from r²SCAN to HSE06 in self-consistent single points, in 64 sites at 520 eV with 2×2×2 k-points.", "known_error": "With its own structures it did about as well as r²SCAN on those.", "barrier_eV": 2.14}, {"method": "RPA+ on r²SCAN's orbitals", "program": "dft", "how": "r²SCAN's value, plus the change from r²SCAN to exact exchange with random-phase correlation and a local short-range correction, evaluated once on r²SCAN's orbitals. That is for the whole cell of 64 sites at 500 eV, without the cores' correlation, at the one k-point (½, ½, 0).", "known_error": "It wasn't checked on this sort of defect, and was no nearer than r²SCAN to other guests' measured barriers. Another k-point moved its change by up to 0.24 eV in a test with a small gap, and by 0.03 or less in four others.", "barrier_eV": 2.09, "each_run_with_its_scf": ["20.0 minutes on 32 vCPUs, with 18 GiB", "10.9 minutes on 32 vCPUs, with 18 GiB"]}, {"method": "RPA+ on HSE06's orbitals", "program": "dft", "how": "HSE06's value, plus the change from HSE06 to exact exchange with random-phase correlation and a local short-range correction, evaluated once on HSE06's orbitals. That is for the whole cell of 64 sites at 500 eV, without the cores' correlation, at the one k-point (½, ½, 0).", "known_error": "It wasn't checked on this sort of defect, and was no nearer than r²SCAN to other guests' measured barriers. Other k-points moved its change by up to 0.05 eV in five hops in Si and Ge.", "barrier_eV": 2.1, "each_run_with_its_scf": ["22.4 minutes on 32 vCPUs, with 21 GiB", "15.7 minutes on 32 vCPUs, with 21 GiB"]}, {"method": "CCSD(T) embedded in RPA+", "program": "dft", "how": "The value in RPA+ on HSE06's orbitals, plus the change when coupled cluster with singles, doubles and perturbative triples replaces it for 62 electrons on and around 1 Mg, 4 B and 3 As, in the same cell and at the same k-point. It keeps about 8 to 11 virtual natural orbitals for each occupied one, with an MP2 correction for more. The rest of the crystal stays in RPA+.", "known_error": "It wasn't checked on this sort of defect, and was no nearer than r²SCAN to other guests' measured barriers. A larger region or more virtual orbitals moved it by up to 0.03 eV in five simple closed-shell hops.", "doubts": ["Some of these results are doubtful; see the notes after them."], "barrier_eV": 2.13, "each_run_with_its_scf_and_rpa": ["72.2 minutes on 32 vCPUs, with 41 GiB", "43.5 minutes on 32 vCPUs, with 42 GiB"], "notes_on_the_results": {"doubts": ["The region's orbitals weren't clearly set apart from the rest in both structures, so the two regions may not be alike."]}}], "warnings_in_those_runs": {"correlation_precision": "With these settings, the correlated method runs partly below double precision."}, "structures": {"about": "r²SCAN's places in the smaller cell, in Å, of the atoms near the change, at the minimum and then at the saddle, where like atoms are paired by nearness. The saddle needn't lie beside the minimum, so the arrows needn't show a single hop, and an atom's periodic image may be nearer to the guest than the place that is shown. A star marks CCSD(T)'s region.", "unit_cell_ang": [[4.784, 0.0, 0.0], [0.0, 4.784, 0.0], [0.0, 0.0, 4.784]], "supercell_ang": [[0.0, 0.0, 9.568], [9.568, 0.0, 0.0], [0.0, 9.568, 0.0]], "atoms": ["Mg* 0.00 0.00 0.00 → -0.71 0.70 0.71", "B* -1.25 1.25 -1.25 → -1.25 1.25 -1.33", "B* -1.25 -1.25 1.26 → -1.24 -1.33 1.25", "B* 1.26 1.25 1.25 → 1.33 1.24 1.25", "B* 1.26 -1.25 -1.25 → 1.18 -1.18 -1.17", "As* -2.51 0.00 0.00 → -2.65 -0.10 -0.10", "As* 0.00 0.00 2.51 → 0.10 -0.10 2.65", "As* 0.00 2.51 0.00 → 0.10 2.65 -0.10", "As 0.00 0.00 -2.51 → 0.00 0.00 -2.41", "As 0.00 -2.51 0.00 → 0.00 -2.41 0.01", "As 2.51 0.00 0.00 → 2.41 0.00 0.01", "As -2.40 2.40 2.40 → -2.37 2.37 2.37", "B -1.22 1.22 3.62 → -1.19 1.19 3.64", "B -3.62 1.22 1.22 → -3.64 1.19 1.19", "B -1.22 3.62 1.22 → -1.19 3.64 1.19"]}, "run_times": ["r²SCAN single point, in the DFT code, 2 runs (65 atoms): 17 to 19 s each on 16 vCPUs (AMD EPYC).", "HSE06 single point, in the DFT code, 2 runs (65 atoms): 78 to 87 s each on 16 vCPUs (AMD EPYC).", "RPA+ single point on r²SCAN's orbitals, in the DFT code, 2 runs (65 atoms): 657 to 1,199 s each on 32 vCPUs (AMD EPYC).", "RPA+ single point on HSE06's orbitals, in the DFT code, 2 runs (65 atoms): 946 to 1,347 s each on 32 vCPUs (AMD EPYC, Intel Xeon).", "CCSD(T) within RPA+ single point on HSE06's orbitals, in the DFT code, 2 runs (65 atoms): 2,610 to 4,331 s each on 32 vCPUs (AMD EPYC, Intel Xeon)."]}